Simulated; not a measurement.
{"formula": "Na3Ag3MnCl8", "space_group": "R-3m", "property": "band gap", "method": {"name": "HSE06, without phonons or spin–orbit coupling", "program": "dft"}, "notes": ["Whether the gap is direct is judged in the zone of the magnetic cell, which is twice as large as the crystal's primitive cell and folds its bands.", "Excitations within a partly filled d shell can absorb light far below this gap.", "The remaining notes are on the crystal's structure and ground state.", "r²SCAN+U can choose the wrong magnetic order, or give one to a crystal that really has none."], "caution": "The crystal's structure or ground state is in some doubt; see the notes after the results.", "values": {"band_gap_eV": 4.28, "gap_type": "direct", "least_direct_gap_eV": 4.28, "sizes_of_the_largest_moments_within_atomic_spheres_μB": {"Mn": 4.53}}, "structure": {"cell": {"a": 7.855, "c": 19.307}, "sites": [["Na", "9d", 0.5, 0, 0.5], ["Ag", "9e", 0.5, 0, 0], ["Mn", "3a", 0, 0, 0], ["Cl", "6c", 0, 0, 0.2506], ["Cl", "18h", 0.1542, 0.8458, 0.0766]], "relaxed_in": "r²SCAN+U (U = 1.7 eV on Mn)", "starting_structure": "a calculated one from the Alexandria database"}, "ground_state": {"method": "r²SCAN+U", "program": "dft", "energy_above_hull_meV_per_atom": 8, "band_gap_eV": 3.36, "magnetic_order": "antiferromagnetic", "kind_of_order_is_decided_in_this_method": false}, "notes_on_the_results": {"notes": ["The remaining notes are on the crystal's structure and ground state.", "The magnetic order is undecided, since the lowest states are too close to rank with confidence. The spins lie 7.9 Å or more apart and hardly couple, so they would be paramagnetic at all but the lowest temperatures."], "on_the_method": {"known_error": "We have no test on such salts of divalent manganese, and in our tests on ten ionic halides without moments, to which it gave 4 to 6 eV, HSE06 was 1.1 to 2.6 eV narrower than the measured band gap."}}, "run_times": {"this_property": ["HSE06 single point with band energies (30 atoms, 8 k-points, bands at 4 k-points, spin-polarised): 1.8 min on 16 vCPUs (Intel Xeon)."]}}